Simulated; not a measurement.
{"formula": "Li3VO4", "space_group": "Pmn2_1", "property": "core-level binding energy in X-ray photoemission", "of": {"line": "V 2p3/2"}, "method": {"name": "HSE06 without the valence electrons' spin–orbit coupling, with a core electron taken out of one atom in a supercell of 64 atoms, and the valence electrons relaxed (ΔSCF)", "program": "dft", "known_error": "In our tests without moments, this calculation in HSE06 put 15 measured lines of elements past Ti too low by 0.4 to 2.8 eV, so only differences between one element's crystals should be set against measurements."}, "notes": ["The hole leaves the supercell charged. The DFT code adds 0.78 eV for its periodic images, with the electrons' permittivity of 3.0 to 3.1 that it gives in r²SCAN.", "Counted from the valence band's top, an energy tells as much of that top as of the atom's charge, and a spectrum that is counted from the Fermi level would lie higher.", "The energies are the calculation's own, with no measured line to set their scale. In the supercell, the DFT code's search for a lower state of the electrons was off. Satellites, vibrations and surfaces are left out.", "The remaining notes are on the crystal's structure and ground state.", "In a chromate or an alkali metal's vanadate, the gap in r²SCAN can be too wide, as four were by 15 to 23% in our tests."], "values": {"binding_energy_from_the_valence_band_top_eV": 513.91, "counted_from": "the valence band's top"}, "structure": {"cell": {"a": 6.286, "b": 5.413, "c": 4.923}, "sites": [["Li", "2a", 0, 0.1675, 0], ["Li", "4b", 0.2475, 0.3322, 0.4996], ["V", "2a", 0, 0.8303, 0.4907], ["O", "2a", 0, 0.1313, 0.5988], ["O", "2a", 0, 0.8274, 0.1436], ["O", "4b", 0.2247, 0.6802, 0.6005]], "relaxed_in": "r²SCAN", "starting_structure": "a measured one from the Crystallography Open Database"}, "ground_state": {"method": "r²SCAN", "program": "dft", "energy_above_hull_meV_per_atom": 0, "magnetic_order": "none"}, "notes_on_the_results": {"notes": ["The same calculation in plain r²SCAN gives 517.08 eV. Part of that difference is the core's own, and alike in all of the element's crystals."]}, "run_times": {"this_property": ["HSE06 single point (16 atoms, 32 k-points): 13 s on 16 vCPUs (AMD EPYC).", "r²SCAN DFPT permittivity and Born charges with their ground state (16 atoms, 72 k-points, further k-points of its own for the field's response): 24 s on 4 vCPUs (Intel Xeon Platinum 8488C).", "pydefect, image-charge correction: 1 s on 4 vCPUs (AMD EPYC).", "HSE06 ΔSCF core-level binding energy from a ground state and a spin-polarised core-hole run (64 atoms, 8 k-points): 15 min on 16 vCPUs (AMD EPYC).", "r²SCAN single point (16 atoms, 32 k-points): 7 s on 4 vCPUs (AMD EPYC).", "r²SCAN ΔSCF core-level binding energy from a ground state and a spin-polarised core-hole run (64 atoms, 8 k-points): 41 s on 16 vCPUs (AMD EPYC).", "Together these used 4.3 vCPU-hours."]}}